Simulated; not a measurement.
{"formula": "RaCe2MnS5", "space_group": "I4/mcm", "property": "electric field gradients and quadrupole couplings", "method": {"name": "r²SCAN", "program": "dft", "known_error": "In our tests on 74 crystals, none a known magnet or with a U, 83 quadrupole couplings lay typically 10% from the measured ones, but small ones can be far off, and in four salts with nearly degenerate d orbitals Fe's Mössbauer splittings were mostly 1.6 to 3 times too large."}, "notes": ["The gradients are for atoms at rest. Vzz is the tensor's principal value of largest size. A coupling is the size of eQVzz/h, for the isotope's tabulated quadrupole moment Q (Stone, IAEA, INDC(NDS)-0833, 2021). A site's number counts its element's sites in the structure's order.", "Spin–orbit coupling is left out, which can move the gradients at and beside Ce. In our tests it moved some heavy elements' by next to nothing, and Bi's in Bi₂Se₃ by over half.", "We haven't compared a gradient at Ra with measurement, so the known error doesn't cover it.", "The gradients are those of the magnetic state, whose order, uneven filling of the orbitals or slight distortion can give a site a gradient or an asymmetry that the structure's symmetry forbids. Where it makes a site's atoms differ, the largest is given. An NQR line leaves out the hyperfine field of that order, which would split it.", "The remaining notes are on the crystal's structure and ground state.", "Nearly all the compounds of Ra from which the hull is built are copies of like elements' compounds, so a missing competing phase is likelier than usual.", "r²SCAN leaves the 4f electron of trivalent Ce at the Fermi level, which can make an insulator a metal. A partly filled 4f shell has several states in r²SCAN, and a calculation can end in one that is up to 0.1 eV per atom above the lowest.", "Beside the open 4f shell of trivalent Ce, Eu or Yb, the gap in r²SCAN usually opens at the 4f levels, and was 4 to 8 times too narrow in our tests on five oxides.", "r²SCAN can choose the wrong magnetic order, or give one to a crystal that really has none."], "caution": "The crystal's structure or ground state is in some doubt; see the notes after the results.", "structure": {"cell": {"a": 7.991, "c": 13.861}, "sites": [["Ra", "4a", 0, 0, 0.25], ["Ce", "8h", 0.1628, 0.6628, 0], ["Mn", "4b", 0, 0.5, 0.25], ["S", "4c", 0, 0, 0], ["S", "16l", 0.1495, 0.6495, 0.3671]], "relaxed_in": "r²SCAN", "starting_structure": "a guess, made by putting other elements into another crystal's structure, with its cell estimated from like compounds, by learned potentials and a fit to DFT's volumes"}, "values": {"sites": {"Ra": {"Vzz_1e21_V_per_m2": -8.72, "asymmetry": 0.07}, "Ce": {"Vzz_1e21_V_per_m2": null}, "Mn": {"Vzz_1e21_V_per_m2": -3.85, "asymmetry": 0.03, "Vzz_axis": "along c", "isotope": "55Mn", "quadrupole_coupling_size_MHz": 30.7, "highest_NQR_line_MHz": 9.21}, "S1": {"Vzz_1e21_V_per_m2": -2.68, "asymmetry": 0.18, "isotope": "33S", "quadrupole_coupling_size_MHz": 4.49, "highest_NQR_line_MHz": 2.26}, "S2": {"Vzz_1e21_V_per_m2": 1.57, "asymmetry": 0.4, "isotope": "33S", "quadrupole_coupling_size_MHz": 2.64, "highest_NQR_line_MHz": 1.36}}}, "ground_state": {"method": "r²SCAN", "program": "dft", "energy_above_hull_meV_per_atom": 0, "magnetic_order": "ferrimagnetic", "kind_of_order_is_decided_in_this_method": false}, "notes_on_the_results": {"notes": ["In 10²¹ V/m², Vzz comes out as +3.77 (asymmetry 0.31) at Ce. That isn't given as a value, since the f shell may be partly filled, and this calculation can't be relied on for which of its orbitals are filled.", "By Löwdin's projections, Mn's d orbitals hold 5.41 electrons, and dxy + dx²−y² − (dxz + dyz)/2 − dz² is −0.05, with z along the axis of Vzz. These counts move charge from anions to cations, so they compare only between sites with like neighbours, and to about 0.03 electron. A positive imbalance makes Vzz more positive, but uneven p orbitals, which aren't counted, often outweigh it.", "The remaining notes are on the crystal's structure and ground state.", "The magnetic order is undecided, since the lowest states are too close to rank with confidence.", "A distortion to a lower symmetry strains the crystal by up to 0.2% and shifts atoms by up to 0.06 Å, which is averaged out in the structure that is given."]}, "run_times": {"this_property": ["r²SCAN single point with electric field gradients, with its SCF unconverged (36 atoms, 64 k-points, spin-polarised): 26 min on 16 vCPUs (Intel Xeon).", "r²SCAN single point with electric field gradients (36 atoms, 64 k-points, spin-polarised): 38 min on 32 vCPUs (Intel Xeon).", "r²SCAN single point, with its SCF unconverged (36 atoms, 64 k-points, spin-polarised): 22 min on 16 vCPUs (Intel Xeon).", "r²SCAN single point (36 atoms, 64 k-points, spin-polarised): 32 min on 32 vCPUs (Intel Xeon).", "Together these used 50 vCPU-hours."]}}